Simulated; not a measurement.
{"formula": "Pb2(SO4)F2", "space_group": "C2/c", "property": "point defect", "of": {"defect": "F on O's site", "site": ["O", "8f", 0.0899, 0.3609, 0.2874]}, "method": {"name": "HSE06 supercell at one k-point, with the atoms held where r²SCAN left them after a search in PBEsol, and corrected for its size", "program": "VASP 6.6.1, with our DFT code for the band gap and the permittivities, and pydefect 0.10.1 for the correction"}, "notes": ["Charges from +1 to −1 were calculated, in a supercell of 54 atoms whose images lie 9.6 Å apart. There, at one mean-value k-point, away from Γ, VASP relaxed twelve defect structures with PBEsol, and then, with r²SCAN, the best at each charge that the defect held. A relaxation stops, often at its first step in the second functional, once it is predicted to gain under 4 meV more in the first or 8 meV in the second, and that gain is counted. One that runs out of steps may have up to 50 meV left. The size correction (after Kumagai and Oba) uses a static permittivity of 20 to 40 by axis. Of two sites it is on the one that is lowest at a charge of +1, by 0.02 eV in PBEsol. Its other charges were started only there, and on another site its levels may differ.", "Only the nearest neighbours are listed, so longer bonds may be left out.", "In such a compound of Pb, HSE06's gap may be too wide as well as too narrow, and the levels' depths err with it.", "The remaining notes are on the crystal's structure and ground state.", "The gap in r²SCAN is typically 20 to 30% too narrow, by our tests.", "With spin–orbit coupling a gap in r²SCAN is usually too narrow, so it needn't be nearer the real one than the gap without."], "caution": "Some of these results are doubtful; see the notes after them.", "values": {"host_band_gap_eV": 5.05, "stable_charges": [1, -1], "transition_levels": [{"charges": "+1/-1", "above_valence_band_eV": 2.44, "below_conduction_band_eV": 2.62}]}, "structure": {"cell": {"a": 14.317, "b": 4.434, "c": 8.643, "beta": 107.91}, "sites": [["Pb", "8f", 0.155, -0.0118, 0.0765], ["S", "4e", 0, 0.5463, 0.25], ["O", "8f", -0.0054, 0.2562, 0.6077], ["O", "8f", 0.0899, 0.3609, 0.2874], ["F", "8f", 0.2471, 0.4677, 0.1209]], "relaxed_in": "r²SCAN", "starting_structure": "a measured one from the Crystallography Open Database"}, "ground_state": {"method": "r²SCAN", "program": "our DFT code", "energy_above_hull_meV_per_atom": 0, "magnetic_order": "none"}, "notes_on_the_results": {"notes": ["VASP then ran HSE06 on four of the defect's structures and on the perfect cell, with the atoms held. Those are the states that were stable in r²SCAN or might become so, and the hybrid hasn't tested any other charge. The valence-band top is the perfect cell's highest level, moved by r²SCAN's step from its k-point to the true top, and the gap of 5.1 eV is HSE06's by our DFT code. These values leave out spin–orbit coupling, which narrows the ground state's gap by 0.52 eV.", "As the Fermi level rises through the gap, the defect's charge goes from +1 to −1. (+1/−1) lies 2.44 eV above the valence-band top and 2.62 eV below the conduction-band bottom. It takes more than one electron at once (negative U), and there the charge 0 lies 0.90 eV higher.", "Counting from the valence-band top, the study from r²SCAN's energies, in the same gap, has (+1/−1) at 2.20 eV.", "At a charge of +1, it has 1 S at 1.61 Å, where O had 1 S at 1.48 Å. At a charge of −1, it has 3 Pb at 2.41 to 2.61 Å, 4 F at 2.44 to 2.87 Å, 1 S at 2.63 Å and 1 O at 2.79 Å, where O had 1 S at 1.48 Å, 1 O at 2.42 Å and 1 F at 2.82 Å, and lies 1.3 Å off the site, and one O atom has moved 0.8 Å away from the defect's site.", "At a charge of −1, HSE06 leaves a force of 0.8 eV/Å, net of any in the perfect cell, on an atom, so that state might gain up to some tenths of an eV by relaxing."], "on_the_method": {"known_error": "This sort of defect wasn't checked systematically, but donors' levels deeper than 0.1 eV were 0.3 eV from measured ones on average, and anion vacancies' 0.5 eV."}}, "run_times": {"this_property": ["Our DFT code, r²SCAN single point (18 atoms, 36 k-points): 10 s on 4 vCPUs (AMD EPYC).", "Our DFT code, r²SCAN single point (18 atoms, 144 k-points): 8 s on 16 vCPUs (AMD EPYC).", "Our DFT code, HSE06 single point with band energies (18 atoms, 30 k-points, bands at 3 k-points): 94 s on 16 vCPUs (AMD EPYC).", "Our DFT code, r²SCAN single point with band energies (18 atoms, 80 k-points, bands at 4 k-points): 16 s on 4 vCPUs (AMD EPYC).", "Our DFT code, r²SCAN DFPT Γ-point phonons, permittivity and Born charges with their ground state (18 atoms, 36 k-points, further k-points of its own for the field's response): 27 s on 16 vCPUs (AMD EPYC).", "pydefect, finite-size charge corrections, 16 runs: 1 to 3 s each on 4 vCPUs, summing to 32 s.", "Its runs, timed or not, include those on the perfect crystal, and the semilocal search for the defect's structures."]}}